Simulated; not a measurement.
{"formula": "SrYSi4N7", "space_group": "P6_3mc", "property": "surface energy and band edges", "of": {"face": "(1 0 -1 1)", "terminations": ["N, with N at 0.26 Å, Sr (out of SrSi) at 0.36 Å and Si at 0.88 Å beneath it as cut", "Si (out of SrSi), with 4 N at 0.55 Å beneath it as cut"]}, "method": {"name": "r²SCAN on a slab, with HSE06 for the band edges that are marked so", "program": "dft", "known_error": "We haven't tested such a face's values against measurement."}, "notes": ["The cut isn't flat, but goes round some atoms.", "The cut breaks 13.5 Sr–N (2.93 to 3.09 Å), 7.5 Si–N (1.70 to 1.96 Å) and 4.5 Y–N (2.30 Å) bonds per nm², for the two new faces together.", "The slab's two sides differ, so its energy and stress are their means, and any pair of numbers is in the order of the terminations.", "The slab is bare and stoichiometric. A learned potential (PET-OMat) chose its cut and starting positions, from which r²SCAN relaxed it, with its middle held. A reconstruction may have been missed.", "The remaining notes are on the crystal's structure and ground state.", "The gap in r²SCAN is typically 20 to 30% too narrow, by our tests."], "caution": "Some of these results are doubtful; see the notes after them.", "structure": {"cell": {"a": 6.017, "c": 9.812}, "sites": [["Sr", "2b", "1/3", "2/3", 0], ["Y", "2b", "1/3", "2/3", 0.3696], ["Si", "2a", 0, 0, 0.4463], ["Si", "6c", 0.1738, 0.8262, 0.6791], ["N", "2a", 0, 0, 0.2556], ["N", "6c", 0.1527, 0.8473, 0.5065], ["N", "6c", 0.4882, 0.5118, 0.7309]], "relaxed_in": "r²SCAN", "starting_structure": "a calculated one from the Materials Project", "slab": {"atoms": 130, "thickness_A": 23.0, "surface_cell": {"a": 6.02, "b": 11.51, "gamma": 74.8}}}, "values": {"mean_surface_energy_J_per_m2": 2.19, "ionisation_energy_eV": null, "electron_affinity_eV": null, "mean_tensile_surface_stress_averaged_over_directions_N_per_m": 0.4, "outer_atoms_move_out_from_slab_middle_A": [{"N": -0.28}, {"Si": -0.3}]}, "ground_state": {"method": "r²SCAN", "program": "dft", "energy_above_hull_meV_per_atom": 0, "magnetic_order": "none"}, "notes_on_the_results": {"notes": ["Those differ slightly, which adds to the error of any difference between the runs, and can by itself fail a check.", "Once relaxed, the slab seems to have an electric field inside, which tilts its levels from one face to the other. So its levels are unreliable, and aren't given as values.", "The slab has a gap of at most 0.2 eV, because its faces have states of their own or charge passes between them. Moments or a larger reconstruction could widen the gap and lower the energy."]}, "run_times": {"this_property": ["The learned potential PET-OMat, first guess at the structure, which DFT may not use (26 atoms): 10 s on 4 vCPUs (AMD EPYC).", "The learned potential PET-OMat, screening and relaxations of candidate slabs, 4 runs: from 3.2 min (at most 128 atoms, 1 face) to 11 min (at most 128 atoms, 8 faces) on 16 vCPUs (AMD EPYC), summing to 28 min.", "r²SCAN single point, 5 runs (cell with vacuum): from 12 s (52 atoms, 16 k-points) to 3.2 min (78 atoms, 81 k-points) on 16 vCPUs, summing to 6.7 min.", "r²SCAN single point, 4 runs (26 atoms): from 20 s (48 k-points) to 83 s (120 k-points) on 4 vCPUs (Intel Xeon), summing to 3.0 min.", "r²SCAN single point, 10 runs: from 18 s (104 atoms, 4 k-points, cell with vacuum) to 10 min (130 atoms, 45 k-points, cell with vacuum) on 16 vCPUs, summing to 22 min.", "r²SCAN relaxation in a fixed cell, 3 runs (cell with vacuum): from 94 s (52 atoms, 9 k-points, 7 steps) to 4.8 min (78 atoms, 36 k-points, 7 steps) on 16 vCPUs, summing to 8.7 min.", "r²SCAN single point with band energies (78 atoms, 81 k-points, bands at 7 k-points, cell with vacuum): 2.5 min on 16 vCPUs (AMD EPYC).", "HSE06 single point with band energies (26 atoms, 18 k-points, bands at 1 k-point): 12 s on 16 vCPUs (AMD EPYC).", "r²SCAN single point with band energies, 2 runs (26 atoms, bands at 1 k-point): 18 s (18 k-points) and 21 s (48 k-points) on 4 vCPUs (Intel Xeon).", "r²SCAN single point with band energies, 2 runs (cell with vacuum): 4.0 min (156 atoms, 6 k-points, bands at 12 k-points) and 10 min (130 atoms, 45 k-points, bands at 15 k-points) on 16 vCPUs (Intel Xeon).", "HSE06 single point (52 atoms, 16 k-points, cell with vacuum): 22 min on 16 vCPUs (Intel Xeon).", "r²SCAN relaxation in a fixed cell, 5 runs (cell with vacuum): from 37 s (78 atoms, 9 k-points, 9 steps) to 4.2 min (130 atoms, 36 k-points, 5 steps) on 16 vCPUs, summing to 11 min.", "HSE06 single point, 2 runs (cell with vacuum): 2.0 min (104 atoms, 4 k-points) and 2.7 min (78 atoms, 8 k-points) on 16 vCPUs (AMD EPYC).", "Together these used 32 vCPU-hours.", "These runs were for 3 cuts of its faces together."]}}